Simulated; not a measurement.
{"formula": "NbCoRuIn", "space_group": "F-43m", "property": "Bader charges", "method": {"name": "r²SCAN, with Bader's analysis of the density", "program": "our DFT code", "known_error": "In our tests on over 100 crystals, our DFT code's and VASP's mean charges of an element differed by 0.01 e in the median, and by about 0.3 e at most, in perchlorates, where our DFT code's match a calculation with all the electrons."}, "notes": ["A Bader charge is not an oxidation state: in a salt it's usually smaller, and in an alloy it also counts how the atoms share the space.", "Our own script averages the atoms' charges, and gives any maximum of the density on a bond between two like atoms of a non-metal or metalloid to those atoms.", "Electrons between the atoms, as in an electride, count as an atom's unless the density has a maximum there.", "The remaining notes are on the crystal's structure and ground state.", "r²SCAN puts the magnetic metals Cr, Fe and Co too low in energy beside many of their compounds, so one that has been made can seem unstable, most of all where that element is among its competing phases.", "r²SCAN can give a metal moments that are too large, or that the real one lacks, and can choose the wrong order."], "structure": {"cell": {"a": 6.273}, "sites": [["Nb", "4a", 0, 0, 0], ["Co", "4c", 0.25, 0.25, 0.25], ["Ru", "4d", 0.75, 0.75, 0.75], ["In", "4b", 0.5, 0.5, 0.5]], "relaxed_in": "r²SCAN", "starting_structure": "a calculated one from the Open Quantum Materials Database"}, "values": {"mean_charges_e": {"Nb": 1.14, "Co": -0.3, "Ru": -1.11, "In": 0.27}, "mean_basin_volumes_Å3": {"Nb": 13.9, "Co": 13.5, "Ru": 18.8, "In": 15.6}}, "ground_state": {"method": "r²SCAN", "program": "our DFT code", "energy_above_hull_meV_per_atom": 49, "magnetic_order": "antiferromagnetic"}, "run_times": {"this_property": ["Our DFT code, r²SCAN single point with Bader charges (8 atoms, 720 k-points, spin-polarised): 55 s on 4 vCPUs (AMD EPYC)."]}}